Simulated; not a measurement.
{"formula": "LiSeF5", "space_group": "Cc", "property": "point defect", "of": {"defect": "Na on Li's site"}, "method": {"name": "r²SCAN supercell at one k-point, searched from several starting structures in PBEsol, corrected for its size, and set against HSE06's band edges", "program": "VASP 6.6.1, with our DFT code for the band edges and the permittivity, and pydefect 0.10.1 for the correction"}, "notes": ["Charges from +2 to −2 were calculated, in a supercell of 70 atoms whose images lie 9.8 Å apart. There, at one mean-value k-point, away from Γ, VASP relaxed 15 defect structures with PBEsol, and then, with r²SCAN, the best at each charge that the defect held. A relaxation stops, often at its first step in the second functional, once it is predicted to gain under 4 meV more in the first or 8 meV in the second, and that gain is counted. One that runs out of steps may have up to 50 meV left. The size correction (after Kumagai and Oba) uses a static permittivity of 3.4 to 6.6 by axis.", "An electron that might trap itself beside it wasn't sought. Only the nearest neighbours are listed, so longer bonds may be left out.", "The remaining notes are on the crystal's structure and ground state.", "The gap of a halide in r²SCAN is typically 25 to 35% too narrow, by our tests."], "caution": "Some of these results are doubtful; see the notes after them.", "structure": {"cell": {"a": 8.837, "b": 6.774, "c": 7.077, "beta": 112.14}, "sites": [["Li", "4a", 0, 0.156, 0], ["Se", "4a", 0.224, 0.2759, 0.724], ["F", "4a", 0.0928, 0.3332, 0.8723], ["F", "4a", 0.1459, 0.0149, 0.6926], ["F", "4a", 0.3274, 0.4807, 0.3039], ["F", "4a", 0.3883, 0.2027, 0.6329], ["F", "4a", 0.3586, 0.1935, 0.9544]], "relaxed_in": "r²SCAN", "starting_structure": "a calculated one from the Alexandria database"}, "values": {"stable_charges": null, "transition_levels": null, "formation_energy_with_fermi_level_at_valence_band_top_eV": null, "formation_energy_with_fermi_level_in_mid_gap_eV": null}, "ground_state": {"method": "r²SCAN", "program": "our DFT code", "energy_above_hull_meV_per_atom": 14, "magnetic_order": "none"}, "notes_on_the_results": {"notes": ["The band edges are HSE06's, by our DFT code, 7.2 eV apart. Aligned by the mean electrostatic potential, HSE06's valence-band top lies 0.70 eV below r²SCAN's, and its conduction-band bottom 0.48 eV above r²SCAN's, whose gap is 5.97 eV with the supercell's settings. Unless it is said below, a deep level stays put while those edges move, so its depth changes by that edge's shift.", "The defect's levels aren't settled, since at a charge of +2 a run didn't finish or didn't settle, and at a charge of −1 and −2 the whole cell rearranged. Started from the same rearrangement, the perfect supercell gains nothing that matters in PBEsol, so the rearrangement is the defect's own, and reaches too far for this cell.", "The study goes on without counting those runs of the defect, so none of the numbers below is settled. That leaves no calculated state at a charge of +2, −1 and −2, though one there may be stable. It may lie far lower, so any formation energy below may be far too high, and any charge beyond those that were calculated is a guess. As the Fermi level rises through the gap, the defect's charge goes from +1 to 0. (+1/0) lies 1.64 eV above the valence-band top and 5.52 eV below the conduction-band bottom: its hole traps itself on and around one Se (one with 5 F neighbours). That comes from the closed shell's own orbital, counted from the band edge, which avoids the self-interaction that spreads such a carrier. This level moves with that edge, so HSE06's shift is no part of its depth. In our tests a carrier that spreads this far over its neighbours came out 0.2 to 0.3 eV too deep in a cell of the usual size. This study doesn't try the perfect crystal, which may trap a hole as deeply by itself.", "At a charge of 0, it has 5 F at 2.18 to 2.53 Å, where Li had 4 F at 1.87 Å, and lies 0.3 Å off the site. At a charge of +1 the defect has the trapped hole. 33% of its orbital is on one Se, with 64% in all on four F nearby. The Se's 5 bonds to F, of 1.72 to 1.90 Å, shorten by between 0.05 and 0.12 Å. At one F, the angle between its two bonds opens from 141° to 150°.", "Formation energy, not settled: 0.17 eV with the Fermi level in mid-gap (−1.46 eV at the valence-band top and 0.17 eV at the conduction-band bottom), under the conditions of growth that favour the defect most, with chemical potentials, counted from the elements at 0 K, of −3.99 eV for Na and −4.09 eV for Li, in equilibrium with solid LiF from the Materials Project, solid SeF₄ from the Materials Project and solid NaSeF₅ (structure by analogy). Where the energy is below zero, the defect would form until it had moved the Fermi level. These energies put the crystal 14 meV per atom above its competing phases of other formulas, which is within the functional's error, so it is taken as level with them, which narrows the chemical potentials' range or fixes them.", "At a charge of +1 the defect can capture an electron from the conduction-band bottom, which frees 5.52 eV. Its luminescence isn't settled, since its levels aren't, so these numbers are only for information. The atoms then move, by 6.3 amu^½ Å in mass-weighted distance, and give 1.96 eV to phonons, so the emission peaks at 3.56 eV. Of that relaxation, 0.48 eV is the correction for the cell's size, mostly for the ions' polarisation beyond it. The motion and its forces are only those within the cell. By the forces that set off that motion, the phonons' mean energy is 67 meV, and so the Huang–Rhys factor is 29. That makes the band 0.85 eV wide at half its height in the cold, and 0.92 eV at 300 K. The two states' parabolas cross 1.6 eV up, which is the classical barrier to capture without light. Any error in HSE06's gap passes into these energies.", "At a charge of +2, −1 and −2 at least one starting structure didn't settle, or rearranged the whole cell, and is left out.", "These further numbers aren't settled. States at a charge of −1 and −2 aren't counted, since the whole cell rearranged. If they are counted, then by r²SCAN's own states, at 0, −1 and −2, without the trapped one, (0/−2) lies 2.50 eV below the conduction-band bottom, and the uncounted state at a charge of −1 misses being stable by 0.24 eV.", "The remaining notes are on the crystal's structure and ground state.", "The crystal's relaxation moved far from the starting structure."], "on_the_method": {"known_error": "This sort of defect wasn't checked systematically, but donors' levels deeper than 0.1 eV were 0.4 eV from measured ones on average, and anion vacancies' 0.6 eV; formation energies were 0.5 eV off for Schottky and Frenkel pairs, nearly all in halides, and a like calculation of neutral oxygen vacancies was 0.8 eV off."}}, "run_times": {"this_property": ["Our DFT code, r²SCAN single point (14 atoms, 48 k-points): 17 s on 4 vCPUs (Intel Xeon).", "Our DFT code, HSE06 single point with band energies (14 atoms, 30 k-points, bands at 4 k-points): 98 s on 16 vCPUs (Intel Xeon).", "Our DFT code, r²SCAN single point with band energies (14 atoms, 128 k-points, bands at 4 k-points): 28 s on 4 vCPUs (Intel Xeon).", "Our DFT code, r²SCAN DFPT Γ-point phonons, permittivity and Born charges with their ground state (14 atoms, 48 k-points, further k-points of its own for the field's response): 36 s on 16 vCPUs (Intel Xeon).", "pydefect, finite-size charge corrections, 19 runs: 2 to 4 s each on 4 vCPUs (AMD EPYC), summing to 51 s.", "Its runs, timed or not, include those on the perfect crystal, and any on an element, but not those behind its hull of competing phases."]}}